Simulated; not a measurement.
{"formula": "MnPd6Cu2", "space_group": "C2/m", "property": "Bader charges", "method": {"name": "r²SCAN, with Bader's analysis of the density", "program": "our DFT code", "known_error": "In our tests on over 100 crystals, our DFT code's and VASP's mean charges of an element differed by 0.01 e in the median, and by about 0.3 e at most, in perchlorates, where our DFT code's match a calculation with all the electrons."}, "notes": ["Sites are numbered by element in the order of the structure's list, and are given only where an element's atoms differ by 0.05 e or more.", "A Bader charge is not an oxidation state: in a salt it's usually smaller, and in an alloy it also counts how the atoms share the space.", "Our own script averages the atoms' charges, and gives any maximum of the density on a bond between two like atoms of a non-metal or metalloid to those atoms.", "Electrons between the atoms, as in an electride, count as an atom's unless the density has a maximum there.", "The remaining notes are on the crystal's structure and ground state.", "r²SCAN can give a metal moments that are too large, or that the real one lacks, and can choose the wrong order."], "structure": {"cell": {"a": 4.738, "b": 13.529, "c": 4.557, "beta": 117.53}, "sites": [["Mn", "2a", 0, 0, 0], ["Pd", "4i", 0.3184, 0, 0.6601], ["Pd", "8j", 0.1721, 0.3339, 0.8299], ["Cu", "4h", 0, 0.1667, 0.5]], "relaxed_in": "r²SCAN", "starting_structure": "a calculated one from the Alexandria database"}, "values": {"mean_charges_e": {"Mn": 0.96, "Pd": -0.25, "Cu": 0.26}, "charges_of_unlike_sites_e": {"Pd1": -0.31, "Pd2": -0.22}, "mean_basin_volumes_Å3": {"Mn": 10.5, "Pd": 16.0, "Cu": 11.5}}, "ground_state": {"method": "r²SCAN", "program": "our DFT code", "energy_above_hull_meV_per_atom": 87, "magnetic_order": "antiferromagnetic"}, "notes_on_the_results": {"notes": ["The remaining notes are on the crystal's structure and ground state.", "Another structure of this formula, one from Alexandria in space group C2/m too but with its atoms arranged differently, lies 62 meV per atom below the crystal."]}, "run_times": {"this_property": ["Our DFT code, r²SCAN single point with Bader charges (18 atoms, 432 k-points, spin-polarised): 2.0 min on 16 vCPUs (Intel Xeon)."]}}